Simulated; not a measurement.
{"formula": "MnRhVO6", "space_group": "P-31c", "property": "effective masses", "method": {"name": "r²SCAN+U without spin–orbit coupling or phonons, as the bare bands' conductivity masses, averaged over each edge's carriers at 300 K", "program": "The DFT code and BoltzTraP2 26.3.1"}, "notes": ["A carrier's mass is the harmonic mean over directions.", "The distance to the next band is the least at one k-point, among the states within 0.1 eV of the edge.", "The masses are averaged over magnetic domains.", "The moments are held in their order, which a real crystal may have lost at 300 K. Another order, even of nearly the same energy, can halve or double a heavy mass.", "These masses can depend strongly on the U, and with the same U two codes differed by a quarter in one of our tests. Real carriers in such a crystal may hop as small polarons, which are left out.", "The remaining notes are on the crystal's structure and ground state.", "In our tests on oxides, the gap in r²SCAN with a U missed measured ones by 0.5 eV on average, and was about as often too wide as too narrow.", "r²SCAN+U can choose the wrong magnetic order, or give one to a crystal that really has none."], "caution": "Some of these results are doubtful; see the notes after them.", "structure": {"cell": {"a": 4.768, "c": 8.678}, "sites": [["Mn", "2b", 0, 0, 0], ["Rh", "2c", "1/3", "2/3", 0.25], ["V", "2d", "2/3", "1/3", 0.25], ["O", "12i", 0.0207, 0.3384, 0.6242]], "relaxed_in": "r²SCAN+U (U = 1.7 eV on Mn and 1 eV on V)", "starting_structure": "a calculated one from the Alexandria database"}, "values": {"electron_mass_mₑ": 1.6, "electron_masses_by_direction_mₑ": {"in the ab plane": 2.1, "along c": 1.1}, "electron_density_of_states_mass_mₑ": 1.5, "effective_density_of_conduction_states_at_300_K_per_cm3": 4.7e+19, "distance_to_the_next_conduction_band_of_its_spin_eV": 0.04, "hole_mass_mₑ": 4.1, "hole_masses_by_direction_mₑ": {"in the ab plane": 4.8, "along c": 3.3}, "hole_density_of_states_mass_mₑ": 8.0, "effective_density_of_valence_states_at_300_K_per_cm3": 5.6e+20, "distance_to_the_next_valence_band_of_its_spin_eV": 0.0}, "ground_state": {"method": "r²SCAN+U", "program": "dft", "energy_above_hull_meV_per_atom": 86, "magnetic_order": "antiferromagnetic"}, "notes_on_the_results": {"notes": ["The gap of these bands, 0.81 eV, is well under HSE06's, 1.70, but HSE06 can overstate the gaps of such compounds, so either may be the nearer.", "The magnetic cell is twice as large as the crystal's primitive cell. That folds the bands, so the next band can be the same one, brought from another wavevector."], "on_the_method": {"known_error": "We have no test on magnets or on bands as narrow as its holes', whose masses depend strongly on the functional and the U, and whose real carriers often hop as small polarons."}}, "run_times": {"this_property": ["r²SCAN+U single point with band energies, 6 runs (36 atoms, 160 k-points, spin-polarised): from 61 s (bands at 1 k-point) to 7.9 min (bands at 320 k-points) on 16 vCPUs, summing to 18 min.", "BoltzTraP2, band interpolation and Boltzmann transport (36 atoms, 28 bands, 554 irreducible k-points): 18 s on 4 vCPUs (AMD EPYC).", "Together these used 4.9 vCPU-hours."]}}